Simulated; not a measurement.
{"formula": "Bi14WO24", "space_group": "I4/m", "property": "orbital make-up of the electronic states", "method": {"name": "r²SCAN, with Löwdin's projections of the states", "program": "our DFT code", "known_error": "In our tests on 61 crystals, our DFT code and VASP agreed within 0.05 eV on a centre and 1 point on a share nine times in ten, but another choice of orbitals often changes a share by 10 to 60% of itself, and typically moves a centre by 0.1 eV, or by 0.3 for an early metal's d and 0.7 for a metal's p."}, "notes": ["Our DFT code projects the states on free atoms' orbitals, made orthogonal by Löwdin's method, and our own script averages over energy, so counts and shares are approximate.", "A shell's centre is the mean energy of the middle 80% of its filled states, over all its element's atoms, and its marks are the means around their 10% and 90% points. Its count includes its share of the bonds, so a formally empty shell has one too.", "What a shell has below the lowest energy that is counted, as in the 2s bands of N, O and F, is left out, so its count can be short.", "Energies are from the Fermi level, and states are counted down to −12 eV, or −17 for Bi 6s. A shell may have gaps between its marks, so its centre is a mean and needn't be a level. Weight in a distant band can pull a mark far out, and the centre too.", "Densities of states are of both spins, and are converged to about 5%, except beside narrow peaks and in dips. Those at the Fermi level are averaged over about 0.1 eV, so beside a steep edge they take in its tail.", "The rest of the states lies in shells that aren't named, such as most elements' outer s, or in no orbital, as between the atoms. Most metals' empty p shells aren't projected on, so their neighbours' counts and shares take in part of that weight.", "These states are calculated without spin–orbit coupling, which would split Bi 6p and W 5d.", "The remaining notes are on the crystal's structure and ground state.", "Without a U, r²SCAN can turn an insulating oxide or halide with moments into a metal.", "r²SCAN can give a metal moments that are too large, or that the real one lacks, and can choose the wrong order."], "caution": "The crystal's structure or ground state is in some doubt; see the notes after the results.", "values": {"filled_shells": {"Bi 6s": {"electrons_per_atom": 1.7, "centre_eV": -8.06, "lower_mark_eV": -9.9, "upper_mark_eV": -0.7}, "Bi 6p": {"electrons_per_atom": 1.4, "centre_eV": -3.4, "lower_mark_eV": -4.9, "upper_mark_eV": -1.0}, "W 5d": {"electrons_per_atom": 3.4, "centre_eV": -3.62, "lower_mark_eV": -5.3, "upper_mark_eV": -1.1}, "O 2p": {"electrons_per_atom": 5.0, "centre_eV": -2.39, "lower_mark_eV": -5.5, "upper_mark_eV": -0.6}}, "states_at_the_fermi_level_per_eV_per_atom": 0.21, "mean_states_per_eV_per_atom_in_ranges_from_the_fermi_level": {"−1.5 to 0 eV": 0.82, "−0.3 to 0 eV": 0.59, "0 to 0.3 eV": 0.087, "0 to 1.5 eV": 0.035}, "shares_at_the_fermi_level_percent": {"O 2p": 67, "Bi 6s": 17, "Bi 6p": 6, "W 5d": 5, "the rest": 5}, "states_at_the_fermi_level_per_eV_per_atom_of_its_element": {"Bi 6s": 0.099, "Bi 6p": 0.038, "W 5d": 0.38, "O 2p": 0.23}}, "structure": {"cell": {"a": 8.646, "c": 17.071}, "sites": [["Bi", "4e", 0, 0, 0.3437], ["Bi", "8h", 0.2033, 0.436, 0], ["Bi", "16i", 0.1092, 0.705, 0.1675], ["W", "2a", 0, 0, 0], ["O", "8g", 0, 0.5, 0.1184], ["O", "8h", 0.0527, 0.2082, 0], ["O", "16i", 0.0795, 0.2549, 0.2544], ["O", "16i", 0.1368, 0.1771, 0.4182]], "relaxed_in": "r²SCAN", "starting_structure": "a calculated one from the Materials Project"}, "ground_state": {"method": "r²SCAN", "program": "our DFT code", "energy_above_hull_meV_per_atom": 121, "magnetic_order": "ferrimagnetic", "kind_of_order_is_decided_in_this_method": false}, "notes_on_the_results": {"notes": ["Within 1.5 eV of the Fermi level the density of states, per eV and atom and averaged over about 0.1 eV, is highest (1.48) at −1.35 eV. It stays above half of that from −2.08 to −1.12 eV, which reaches beyond those 1.5 eV. Unaveraged, it is under 0.002, as in a gap or a very light band, from about +0.18 to +1.08 eV.", "The remaining notes are on the crystal's structure and ground state.", "Another structure of this formula, one from the Materials Project in space group P1, lies 116 meV per atom below the crystal.", "The magnetic order is undecided, since the lowest states are too close to rank with confidence.", "A distortion to a lower symmetry strains the crystal by up to 0.5% and shifts atoms by up to 0.05 Å, which is averaged out in the structure that is given.", "The ground state's Fermi level lies about 0.1 eV below a gap of about 0.9 eV, with 1 hole between them for every 39 atoms."]}, "run_times": {"this_property": ["Our DFT code, r²SCAN single point with density of states (39 atoms, 5×5×5 k-mesh, 9×9×9 k-mesh for the density of states, spin-polarised): 15 min on 16 vCPUs (Intel Xeon)."]}}